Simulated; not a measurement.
{"formula": "VSe2", "space_group": "P-3m1", "property": "relaxed structure and ground state", "method": {"name": "PBE+D3", "program": "dft", "in_general": "The crystal is relaxed with density functional theory in a plane-wave PAW code, using PBE+D3, with spin. That is PBE, a GGA functional, with the D3(BJ) correction for dispersion forces. DFT starts from a learned potential's guess (PET-MAD or PET-OMat) where that lies near the starting structure, and from the starting structure too where the guess goes far. A few collinear magnetic orders are tried wherever a moment survives, and the relaxation keeps the starting symmetry unless such an order lowers it. All this is at 0 K, for perfectly ordered crystals, without zero-point energy, spin–orbit coupling or a Hubbard U.", "caveats": ["The ground state's runs didn't search the filling of the open d or f shell, so a state of lower energy, perhaps with a gap, may have been missed."]}, "structure": {"cell": {"a": 3.296, "c": 5.992}, "sites": [["V", "1a", 0, 0, 0], ["Se", "2d", "1/3", "2/3", 0.2625]], "relaxed_in": "PBE+D3", "starting_structure": "a calculated one from the Materials Project", "before_relaxation": {"space_group": "P-3m1", "cell": {"a": 3.426, "c": 6.35}, "sites": [["V", "1a", 0, 0, 0], ["Se", "2d", "1/3", "2/3", 0.2413]]}}, "values": {"volume_Å3_per_atom": 18.79, "density_g_per_cm3": 6.15, "formation_energy_eV_per_atom": -0.688, "band_gap_eV": 0.0, "magnetic_order": "antiferromagnetic", "net_spin_moment_μB_per_formula_unit": 0.0, "largest_atomic_spin_moment_μB": 0.44}, "notes_on_the_results": {"notes": ["Relaxed VSe₂: space group P-3m1, 3 atoms in the primitive cell, 18.79 Å³ per atom, 6.15 g/cm³", "Neighbours: V has 6 Se at 2.47 Å and 6 V at 3.30 Å [VSe₆ octahedron, angles 84 to 96°]. Se has 3 V at 2.47 Å.", "The strongest bonds, judged by their lengths, form layers, and the shortest contact between those is Se–Se at 3.42 Å.", "DFT ends in this structure both from the starting structure and from a learned potential's guess.", "Formation energy: −0.688 eV per atom, from bcc V (space group Im-3m) and trigonal Se (space group P3_121).", "Magnetism: undecided, since the lowest states are too close to rank with confidence. One has a net moment of 0.5 μB per formula unit, and the results here are for another, which is antiferromagnetic, with no net moment. Spins are parallel out to 5.71 Å, and opposed in all of the V–V pairs at 5.99 Å and in none at 6.59 Å. The spins form alternating (001) layers, 6.0 Å apart. The moments within atomic spheres, whose radii are about 0.4 of each atom's shortest bond and so grow with it, are V ±0.44 μB. DFT often gives a metal weak moments that the real one lacks, so these may not be real.", "This is the lowest state found from nine collinear starts. On the structure relaxed from parallel spins, rougher runs with fewer k-points give the states these energies in meV per V, by the share of V–V pairs that are opposed: this order (none at 3.30 Å and all at 5.98 Å), −1.7; parallel, 0; no moments, +5.1; 2/3 at 3.30 Å and none at 5.98 Å, +5.2. With each relaxed and with the full k-points, this state lies 1.4 meV per V below parallel spins. The list leaves out further states, from +6.6 up.", "Band gap (PBE+D3): none, so it is a metal. The density of states at the Fermi level, averaged over about 0.1 eV, is 0.58 per eV per atom."]}, "run_times": {"this_calculation": ["PBE+D3 single point, 8 runs: from 3 s (3 atoms, 196 k-points, spin-polarised) to 12 s (6 atoms, 324 k-points, spin-polarised, light settings) on 4 vCPUs, summing to 42 s.", "PBE+D3 single point, 4 runs (12 atoms, 216 k-points, spin-polarised, light settings): 6 s each on 16 vCPUs (AMD EPYC), summing to 24 s.", "PBE+D3 relaxation, 5 runs (3 atoms, spin-polarised): from 6 s (243 k-points, 7 steps) to 17 s (576 k-points, 10 steps) on 4 vCPUs, summing to 45 s.", "PBE+D3 relaxation, 3 runs (spin-polarised): from 10 s (3 atoms, 4,356 k-points, 5 steps) to 33 s (6 atoms, 2,178 k-points, 7 steps) on 16 vCPUs, summing to 54 s.", "PBE+D3 single point with band energies (6 atoms, 2,178 k-points, bands at 230 k-points, spin-polarised): 27 s on 16 vCPUs (Intel Xeon).", "s-dftd3, D3 dispersion energies at several volumes (3 atoms): 1 s on 4 vCPUs (Intel Xeon).", "Together these used 34 vCPU-minutes."]}}